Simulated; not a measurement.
{"formula": "Y3ScAl4", "space_group": "P4/mmm", "property": "surface energy and work function", "of": {"face": "(0 0 1)", "terminations": ["Al, with Y at 1.86 Å, Al at 3.72 Å, Y at 5.56 Å, Al at 7.46 Å and Sc at 8.99 Å beneath it as cut", "Y, with Al at 1.89 Å and Sc at 3.43 Å beneath it as cut"]}, "method": {"name": "r²SCAN on a slab", "program": "dft", "known_error": "In our r²SCAN tests, work functions were 0.2 eV too low on average and up to 0.7 (37 faces of 16 crystals), and five elements' mean surface energies within 21% of measurement; compounds' are untested."}, "notes": ["The surface stress is rough: in our test on one face of a metal, it went from 0.8 to 1.9 N/m with the mesh and the thickness.", "The cut breaks 32.0 Y–Al (3.11 Å) bonds per nm², for the two new faces together.", "The slab's two sides differ, so its energy and stress are their means, and any pair of numbers is in the order of the terminations.", "The slab is bare and stoichiometric. A learned potential (PET-OMat) chose its cut and starting positions, from which r²SCAN relaxed it, with its middle held. A reconstruction may have been missed, and no other thickness was tried."], "structure": {"cell": {"a": 3.537, "c": 14.27}, "sites": [["Y", "1a", 0, 0, 0], ["Y", "2g", 0, 0, 0.2597], ["Sc", "1b", 0, 0, 0.5], ["Al", "2h", 0.5, 0.5, 0.1302], ["Al", "2h", 0.5, 0.5, 0.3925]], "relaxed_in": "r²SCAN", "starting_structure": "a calculated one from the Alexandria database", "slab": {"atoms": 8, "thickness_A": 14.3, "surface_cell": {"a": 3.54, "b": 3.54, "gamma": 90.0}}}, "values": {"mean_surface_energy_J_per_m2": 1.46, "work_function_eV": [3.88, 3.45], "mean_tensile_surface_stress_averaged_over_directions_N_per_m": 0.7, "outer_atoms_move_out_from_slab_middle_A": [{"Al": -0.17}, {"Y": -0.04}]}, "ground_state": {"method": "r²SCAN", "program": "dft", "energy_above_hull_meV_per_atom": 42, "magnetic_order": "none"}, "notes_on_the_results": {"notes": ["Another cut of this face gives 1.42 J/m², as the mean of its two sides."]}, "run_times": {"this_property": ["The learned potential PET-OMat, first guess at the structure, which DFT may not use (8 atoms): 12 s on 4 vCPUs (AMD EPYC).", "The learned potential PET-OMat, screening and relaxations of candidate slabs, 3 runs (at most 112 atoms): from 39 s (1 face) to 3.7 min (15 faces) on 16 vCPUs, summing to 5.0 min.", "r²SCAN relaxation in a fixed cell, 2 runs (8 atoms, 121 k-points, cell with vacuum, 4 steps): 43 to 47 s each on 4 vCPUs (AMD EPYC).", "r²SCAN relaxation in a fixed cell, 5 runs (cell with vacuum): from 39 s (24 atoms, 33 k-points, 4 steps) to 2.5 min (48 atoms, 22 k-points, 6 steps) on 16 vCPUs (Intel Xeon), summing to 6.6 min.", "r²SCAN single point, 5 runs (8 atoms): from 31 s (1,280 k-points) to 67 s (1,216 k-points) on 4 vCPUs (AMD EPYC), summing to 3.9 min.", "r²SCAN single point, 6 runs: from 47 s (16 atoms, 608 k-points) to 1.8 min (48 atoms, 32 k-points, cell with vacuum) on 16 vCPUs (Intel Xeon), summing to 6.5 min.", "Together these used 5.2 vCPU-hours.", "These runs were for 7 cuts of its faces together."]}}